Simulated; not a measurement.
{"formula": "Zr3SnO8", "space_group": "P-43m", "property": "core-level binding energy in X-ray photoemission", "of": {"line": "Sn 3d5/2"}, "method": {"name": "HSE06 without the valence electrons' spin–orbit coupling, with a core electron taken out of one atom in a supercell of 48 atoms, and the valence electrons relaxed (ΔSCF)", "program": "dft", "known_error": "In our tests without moments, this calculation in HSE06 put 15 measured lines of elements past Ti too low by 0.4 to 2.8 eV, so only differences between one element's crystals should be set against measurements."}, "notes": ["The hole leaves the supercell charged. The DFT code adds 0.51 eV for its periodic images, with the electrons' permittivity of 5.0 that it gives in r²SCAN.", "Counted from the valence band's top, an energy tells as much of that top as of the atom's charge, and a spectrum that is counted from the Fermi level would lie higher.", "The energies are the calculation's own, with no measured line to set their scale. In the supercell, the DFT code's search for a lower state of the electrons was off. Satellites, vibrations and surfaces are left out.", "The remaining notes are on the crystal's structure and ground state.", "The gap in r²SCAN is typically 20 to 30% too narrow, by our tests."], "structure": {"cell": {"a": 5.128}, "sites": [["Zr", "3c", 0, 0.5, 0.5], ["Sn", "1a", 0, 0, 0], ["O", "4e", 0.2219, 0.2219, 0.2219], ["O", "4e", 0.711, 0.711, 0.711]], "relaxed_in": "r²SCAN", "starting_structure": "a calculated one from the Alexandria database"}, "values": {"binding_energy_from_the_valence_band_top_eV": 480.92, "counted_from": "the valence band's top"}, "ground_state": {"method": "r²SCAN", "program": "dft", "energy_above_hull_meV_per_atom": 48, "magnetic_order": "none"}, "notes_on_the_results": {"notes": ["The same calculation in plain r²SCAN gives 484.08 eV. Part of that difference is the core's own, and alike in all of the element's crystals."]}, "run_times": {"this_property": ["HSE06 single point (12 atoms, 32 k-points): 11 s on 16 vCPUs (Intel Xeon).", "r²SCAN DFPT permittivity and Born charges with their ground state (12 atoms, 5×5×5 k-mesh, further k-points of its own for the field's response): 9 s on 4 vCPUs (AMD EPYC 9R45).", "pydefect, image-charge correction: 2 s on 4 vCPUs (Intel Xeon).", "HSE06 ΔSCF core-level binding energy from a ground state and a spin-polarised core-hole run (48 atoms, 2×2×2 k-mesh): 3.7 min on 16 vCPUs (AMD EPYC).", "r²SCAN single point (12 atoms, 32 k-points): 6 s on 4 vCPUs (Intel Xeon).", "r²SCAN ΔSCF core-level binding energy from a ground state and a spin-polarised core-hole run (48 atoms, 2×2×2 k-mesh): 19 s on 16 vCPUs (Intel Xeon).", "Together these used 68 vCPU-minutes."]}}